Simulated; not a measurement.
{"formula": "Mo3Al", "space_group": "Pm-3n", "property": "an error bar on a formation energy", "method": {"name": "BEEF-vdW's ensemble, starting from the crystal as relaxed in r²SCAN", "program": "VASP 6.6.1", "settings": {"compare": "elements"}, "run_in": "BEEF-vdW", "as_run": ["Energies in BEEF-vdW, by VASP. Each spread is one standard deviation over its ensemble of functionals, with the structures and densities held.", "The crystal was relaxed again in BEEF-vdW, without spin, as its ground state had no moments, and its volume grew by 1.7%."], "by_quantity": ["formation energy: BEEF-vdW, with its ensemble's spread"], "in_general": "The crystal, its elements and competing phases are relaxed in BEEF-vdW, which has an ensemble of variants (Wellendorff et al., 2012). All variants are GGAs with the same dispersion, so their spread misses shared errors. Of our 124 nonmagnetic compounds, 65% had a measured enthalpy within one spread. BEEF-vdW's formation enthalpies averaged 0.18 eV per atom too shallow for insulators, 0.12 for carbides, nitrides and borides, and about right for intermetallics. VASP gives the energies, their parts, forces and stresses, and ASE makes the ensemble's members from the parts. Our own scripts step the structures to their minima, take differences between phases, and work out the members' spread and shares."}, "notes": ["Energies in BEEF-vdW, by VASP. Each spread is one standard deviation over its ensemble of functionals, with the structures and densities held.", "It wasn't set against any competing phase."], "values": {"formation_energy_in_BEEF-vdW_in_eV_per_atom": -0.239, "spread_of_the_formation_energy_over_BEEF-vdW's_ensemble_in_eV_per_atom": 0.031}, "structure": {"cell": {"a": 4.946}, "sites": [["Mo", "6c", 0.25, 0, 0.5], ["Al", "2a", 0, 0, 0]], "relaxed_in": "r²SCAN", "starting_structure": "a calculated one from the Materials Project"}, "notes_on_the_results": {"notes": ["The crystal was relaxed again in BEEF-vdW, without spin, as its ground state had no moments, and its volume grew by 1.7%.", "Formation energy: −0.239 eV per atom, with a spread of 0.031, from bcc Mo (space group Im-3m) and fcc Al (space group Fm-3m)."], "on_the_method": {"uncertainty_of_the_calculation": {"formation energy": "0.03 eV per atom"}}}, "run_times": {"this_calculation": ["VASP, BEEF-vdW single point, 2 runs (8 atoms): 14 s (54 k-points, light settings) and 37 s (500 k-points) on 16 vCPUs.", "The learned potential PET-OMat, finite-difference Hessian to precondition DFT's relaxation (8 atoms): 9 s on 4 vCPUs (Intel Xeon).", "VASP, BEEF-vdW relaxation (8 atoms, 256 k-points, 3 steps): 72 s on 16 vCPUs (AMD EPYC).", "VASP, BEEF-vdW single point with its error ensemble, 3 runs: from 14 s (1 atom, 19×19×19 k-mesh) to 33 s (8 atoms, 500 k-points) on 16 vCPUs, summing to 63 s.", "Together these used 50 vCPU-minutes."]}}